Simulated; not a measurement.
{"formula": "Cu2HgSiTe3Se", "space_group": "Cm", "property": "surface energy and band edges", "of": {"face": "(0 1 0)", "termination": "CuTe, with HgSiTeSe at 1.98 Å beneath it as cut"}, "method": {"name": "r²SCAN+rVV10 on a slab, with HSE06 for the band edges that are marked so", "program": "dft", "known_error": "In our tests on ten faces, ionisation energies were on average 0.4 eV off in HSE06 and 0.8 in r²SCAN, and up to 1.1 and 1.7 too low (MgO), and seven faces' affinities 0.3 and 0.4 eV off on average, and up to 0.9 and 1.2; the surface energy is untested."}, "notes": ["The cut breaks 8.2 Cu–Te (2.55 to 2.57 Å) and 4.1 Hg–Te (2.80 Å) bonds per nm², for the two new faces together.", "The slab is bare and stoichiometric. A learned potential (PET-OMat) chose its cut and starting positions, from which r²SCAN+rVV10 relaxed it, with its middle held. A reconstruction may have been missed.", "The remaining notes are on the crystal's structure and ground state.", "r²SCAN+rVV10 puts Cu's and Ag's filled d levels too high, so such a compound's gap is typically 0.6 to 1.1 eV too narrow, and can close.", "With spin–orbit coupling a gap in r²SCAN+rVV10 is usually too narrow, so it needn't be nearer the real one than the gap without."], "caution": "Some of these results are doubtful; see the notes after them.", "structure": {"cell": {"a": 8.51, "b": 8.543, "c": 7.121, "beta": 126.05}, "sites": [["Cu", "4b", 0, 0.2365, 0], ["Hg", "2a", 0.5011, 0, 0.4891], ["Si", "2a", 0.0069, 0, 0.4757], ["Te", "2a", 0.6368, 0, 0.2091], ["Te", "4b", 0.1328, 0.2275, 0.7585], ["Se", "2a", 0.0989, 0, 0.2275]], "relaxed_in": "r²SCAN+rVV10", "starting_structure": "a calculated one from the Open Quantum Materials Database", "slab": {"atoms": 40, "thickness_A": 21.4, "surface_cell": {"a": 7.12, "b": 7.2, "gamma": 107.1}}}, "values": {"surface_energy_J_per_m2": 0.59, "ionisation_energy_eV": 5.06, "electron_affinity_eV": 4.92, "ionisation_energy_hse06_eV": 5.48, "electron_affinity_hse06_eV": 4.78, "gap_at_face_eV": 0.14, "tensile_surface_stress_averaged_over_directions_N_per_m": 0.2, "outer_atoms_move_out_from_slab_middle_A": {"Te": 0.25, "Cu": -1.02}}, "ground_state": {"method": "r²SCAN+rVV10", "program": "dft", "energy_above_hull_meV_per_atom": 23, "magnetic_order": "none"}, "notes_on_the_results": {"notes": ["Relaxing moves Cu atoms by up to 1.2 Å, so the values are of a face that has rearranged, and may no longer end as it was cut.", "The values leave out spin–orbit coupling, which takes the crystal's gap from 0.14 to 0.00 eV, and can move both band edges. If it inverts the bands, the real face may have states that cross the gap.", "Another cut of this face, which the learned potential puts about as low or lower, wasn't calculated to the end or failed a check."]}, "run_times": {"this_property": ["The learned potential PET-OMat, first guess at the structure, which DFT may not use (8 atoms): 10 s on 4 vCPUs (AMD EPYC).", "The learned potential PET-OMat, screening and relaxations of candidate slabs, 4 runs (at most 128 atoms): from 47 s (1 face) to 5.2 min (13 faces) on 16 vCPUs, summing to 8.7 min.", "r²SCAN+rVV10 single point, 21 runs: from 26 s (32 atoms, 20 k-points, cell with vacuum) to 3.0 min (64 atoms, 12 k-points, cell with vacuum) on 16 vCPUs, summing to 25 min.", "r²SCAN+rVV10 single point, 4 runs: from 29 s (24 atoms, 9 k-points, cell with vacuum) to 4.6 min (8 atoms, 936 k-points) on 4 vCPUs, summing to 6.9 min.", "r²SCAN+rVV10 single point, 4 runs: from 23 s (8 atoms, 128 k-points) to 1.7 min (24 atoms, 16 k-points, cell with vacuum) on 4 vCPUs, summing to 3.5 min.", "r²SCAN+rVV10 single point, 2 runs: 4 s (16 atoms, 84 k-points) and 5 s (48 atoms, 12 k-points, cell with vacuum) on one H100 GPU.", "r²SCAN+rVV10 relaxation in a fixed cell, 4 runs (cell with vacuum): from 55 s (48 atoms, 8 k-points, 6 steps) to 1.9 min (64 atoms, 8 k-points, 7 steps) on 16 vCPUs (AMD EPYC), summing to 5.8 min.", "r²SCAN+rVV10 single point with band energies, 3 runs (cell with vacuum): from 2.1 min (40 atoms, 16 k-points, bands at 20 k-points) to 6.0 min (64 atoms, 12 k-points, bands at 17 k-points) on 16 vCPUs (Intel Xeon), summing to 13 min.", "r²SCAN+rVV10 single point with band energies, 2 runs (8 atoms, bands at 1 k-point): 28 s (100 k-points) and 29 s (75 k-points) on 4 vCPUs (Intel Xeon).", "HSE06 single point with band energies, 2 runs (8 atoms, 75 k-points): 35 s (bands at 5 k-points) and 41 s (bands at 2 k-points) on 16 vCPUs (AMD EPYC).", "HSE06 single point (8 atoms, 75 k-points): 67 s on 16 vCPUs (AMD EPYC).", "HSE06 single point, 3 runs (cell with vacuum): from 2.1 min (24 atoms, 9 k-points) to 12 min (48 atoms, 6 k-points) on 16 vCPUs (Intel Xeon), summing to 24 min.", "r²SCAN+rVV10 relaxation in a fixed cell, 2 runs (cell with vacuum): 6 s (24 atoms, 16 k-points, 9 steps) and 7 s (48 atoms, 8 k-points, 7 steps) on one H100 GPU.", "Together these used 22 vCPU-hours and 22 s of an H100.", "These runs were for 7 cuts of its faces together."]}}